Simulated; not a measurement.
{"formula": "Y4C2As", "space_group": "Cmcm", "property": "magnetic moments under pressure", "method": {"name": "r²SCAN, from cells of slightly less and more volume with the shape and atoms relaxed, at 0 K", "program": "dft", "known_error": "In our tests of r²SCAN on three strongly magnetic metals, the net moment's fall with pressure was within 12% of the measured one in two of them, but three times too small in YFe₂, and in 29 crystals whose d ln m/d ln V was 1 or more, another meta-GGA found no magnetic order in half, and typically differed by a factor of two in the rest."}, "notes": ["The remaining notes are on the crystal's structure and ground state.", "r²SCAN can give a metal moments that are too large, or that the real one lacks, and can choose the wrong order."], "caution": "The crystal's structure or ground state is in some doubt; see the notes after the results.", "structure": {"cell": {"a": 3.775, "b": 12.135, "c": 12.483}, "sites": [["Y", "4a", 0, 0, 0], ["Y", "4c", 0, 0.4344, 0.25], ["Y", "8f", 0, 0.2645, 0.6078], ["C", "8f", 0, 0.3645, 0.0596], ["As", "4c", 0, 0.111, 0.25]], "relaxed_in": "r²SCAN", "starting_structure": "a calculated one from the Alexandria database"}, "values": {"log_moment_slope_with_log_volume": -0.22, "hydrostatic_bulk_modulus_GPa": 97.3}, "ground_state": {"method": "r²SCAN", "program": "dft", "energy_above_hull_meV_per_atom": 0, "magnetic_order": "ferromagnetic", "kind_of_order_is_decided_in_this_method": false}, "notes_on_the_results": {"notes": ["With 2% less and more volume (steps of 0.02 in ln V), and the shape and atoms relaxed, in the same magnetic order, the pressure changes by +2.02 and −1.87 GPa, which is a bulk modulus of 97.3 GPa. Each 1% of volume changes a by 0.30%, b by 0.35% and c by 0.36%.", "The integral of the spin density's size, which is 0.15 μB per atom, changes by +0.48% when squeezed and by −0.42% when stretched, so d ln m/d ln V is −0.22. The net moment changes by −0.002 and +0.002 μB per formula unit.", "The remaining notes are on the crystal's structure and ground state.", "The magnetic order is undecided, since a rougher run with opposed spins, which are slight within the atomic spheres, ended near or below parallel spins and wasn't followed up."]}, "run_times": {"this_property": ["r²SCAN relaxation in a fixed cell, 6 runs (14 atoms, 324 k-points, spin-polarised): from 24 s (2 steps) to 59 s (4 steps) on 16 vCPUs (AMD EPYC), summing to 4.0 min."]}}